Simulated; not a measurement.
{"step": "Al(C2H5)2* + CoCl2* → Al(C2H5)2Cl* + CoCl*", "face": "CoAl(110)", "about": "Part of a network of reactions for the thermal atomic layer deposition of CoAl on itself. The slab was cut from the crystal at rev-vdW-DF2's lattice (a = 2.839 Å), and is 6.2 Å thick, with its lowest 50% of atoms held and Al and Co outermost. It's the face that NiAl and RhAl have lowest in rev-vdW-DF2, and its surface energy is 5% above that of CoAl's own lowest, (210), at the middle of the film's range of chemical potentials. In rev-vdW-DF2's tests of this slab with Cl, CO and an adatom, a finer k-mesh than the energies' moved an energy of adsorption by up to 0.02 eV (0.8%), a wider cell (where the site was the same) by 0.006 eV (0.3%), and more held layers by 0.04 eV (1.9%), where the percentages are of those energies' mean size. The clean slab has no moment in rev-vdW-DF2, but r²SCAN+rVV10 has a magnetic state that is 41 meV an atom lower, which isn't used.", "method": "Plane-wave PAW DFT in our DFT code. rev-vdW-DF2 made the structures and vibrations, from starts that learned potentials proposed, and r²SCAN+rVV10, optB88-vdW and RPBE are single points on those structures. optB88-vdW is close kin to rev-vdW-DF2, so their agreement shows little, and RPBE has no dispersion, so it binds large fragments too weakly. A star marks what is adsorbed. Each fragment is alone in its cell on a clean face, where a film that grows is crowded and rough. Energies are electronic, with no zero-point energy unless they say so. The slab is Al32Co32, with its lowest 32 atoms held, in a cell of 0.91 nm² by 25 Å, with a dipole correction. Its k-mesh is 2×2 shifted for structures and 3×3 shifted for energies, which are extrapolated from a Gaussian smearing of 0.2 eV. Each energy had a search for lower electronic states. rev-vdW-DF2's also tested for a magnet, and the other methods have spin only where it found one. Wavenumbers are with the slab held still, so by the reduced mass the stretch of a bond to one of its atoms is too low, by up to about half where that atom is much the lighter. Reactants and products are each at their lowest found, and apart, from runs that aren't among those timed here. For a metal complex that any cycle doses, a whole silane, H2, O2, O3 and N2O, that is only among the forms in which it lands from the gas. Atoms count as bonded within 1.22 times the sum of their covalent radii plus 0.1 Å, and hollows of different stacking aren't told apart.", "search": "The learned potential PET-MAD began 36 scans and 80 guesses with the bonds half made, and refined the lowest, which it also tried at 24 other places. Another learned potential climbed from 32 copies of the lowest tops. DFT tried 3 of the lowest paths, and a lower one may exist. Moves between sites and conformers are taken to be faster than the step. One calculator jumped between all these structures, which is the likely cause of any warning on its trajectory's energy.", "known_errors": ["Against 15 barriers of small molecules on Ru, Rh, Ir and NiAl, derived from measurements (three are those of functionals that match molecular beams, one of them RPBE), the mean absolute error was 0.41 eV (46% of the mean size) in rev-vdW-DF2, 0.50 (55%) in r²SCAN+rVV10, 0.35 (39%) in optB88-vdW and 0.16 (18%) in RPBE. On average rev-vdW-DF2 put the 7 from the gas 0.56 eV (77%) too low, the 5 splittings on the surface 0.29 eV (31%) too low and the 3 recombinations 0.28 eV (22%) too high. In rev-vdW-DF2, 29 differences between them of over 0.2 eV (0.87 on average) were 58% off, and 86% had the right sign. So rev-vdW-DF2 missed our pass mark (0.2 eV and 25%, with differences under 50% off and 85% right in sign). RPBE met it. Trends between faces are barely tested. No measured case had a halogen, a precursor or a large ligand, or was on Mo or a silicide.", "In all 26 whole reactions that were checked against tabulated enthalpies (of metal halides, carbonyls and RuO₄), all four methods put the way from the gaseous precursor to the film too far uphill, by a mean 1.6 to 1.9 eV a molecule (47% to 57% of the mean size). Their spread doesn't show this error, and how it's shared among the steps is unknown.", "A random 162 steps were searched again on PET-MAD alone, about three times as hard and from another seed. In rev-vdW-DF2 its top was over 0.1 eV lower (about 14% of a typical barrier) in 24, and that much higher in 11. Only 10 of the lower ones were converged saddles that lead to the products, and those were at most 0.5 eV lower.", "As a test of the program alone, VASP made r²SCAN+rVV10 single points on the same structures for 1099 steps of smaller fragments without spin. Its barriers differed from our DFT code's by a mean 0.004 eV (0.6% of their mean size), and by at most 0.03."], "outcome": "The top is a saddle that was converged on DFT's forces, with a negative curvature along its mode. DFT relaxations from its two sides gave the structures before and after it. Those could stop at 0.05 eV/Å, so either may be a shelf and no true minimum. It's the highest point of a path of several stages, not all of which DFT followed.", "top_above_the_reactants_eV": {"optB88-vdW": 0.35, "RPBE": 0.39}, "reaction_energy_eV": {"rev-vdW-DF2": -0.22, "optB88-vdW": -0.35, "RPBE": -0.54, "signs": "differ"}, "rates": {"about": "By transition-state theory, at kT/h over the highest in free energy of the top and the two sides, with no tunnelling, diffusion or count of equivalent paths. Where two fragments meet, a constant is per site, and is to be multiplied by both coverages. The adsorbate's atoms vibrate harmonically on a rigid slab, with imaginary modes and those under 50 cm⁻¹ raised to that, which understates the entropy of what is loosely bound.", "°C": [200, 300, 400], "forward": {"rev-vdW-DF2_zero_point_change_to_the_top_eV": -0.02, "rev-vdW-DF2_prefactor_over_the_top_at_300_°C_per_s": "7.4e+12", "log10_rate_constant_per_s": {"rev-vdW-DF2": [7.6, 8.5, 9.2], "r²SCAN+rVV10": [3.9, 5.5, 6.6], "optB88-vdW": [9.2, 9.9, 10.4], "RPBE": [8.8, 9.6, 10.1], "range": [5.3, 4.4, 3.8], "range_without_RPBE": [5.3, 4.4, 3.8]}}, "backward": {"rev-vdW-DF2_zero_point_change_to_the_top_eV": 0.03, "rev-vdW-DF2_prefactor_over_the_top_at_300_°C_per_s": "1.9e+12", "log10_rate_constant_per_s": {"rev-vdW-DF2": [4.2, 5.6, 6.6], "r²SCAN+rVV10": [3.6, 5.1, 6.2], "optB88-vdW": [4.4, 5.8, 6.8], "RPBE": [2.0, 3.8, 5.1], "range": [2.4, 2.0, 1.7], "range_without_RPBE": [0.8, 0.7, 0.6]}}}, "in_rev-vdW-DF2": {"apart": {"Al(C2H5)2*": "Al to 2 Al and 2 Co; C to 1 Co", "CoCl2*": "Co to 2 Al and 2 Co; Cl to 1 Co (×2)", "Al(C2H5)2Cl*": "Al to 1 Al and 1 Co; Cl to 1 Co", "CoCl*": "Co to 2 Al and 2 Co"}, "along_the_path": {"before": {"eV_against_the_top_on_the_structures_mesh": -0.25, "parting_Co16–Cl17_Å": 2.18, "forming_Al1–Cl17_Å": 2.69, "bonded": "Al to 2 Al and 1 Co; Co to 1 Al and 2 Co; Cl to 1 Co; Cl to 1 Al and 1 Co"}, "top": {"eV_against_the_top_on_the_structures_mesh": 0.0, "parting_Co16–Cl17_Å": 2.97, "forming_Al1–Cl17_Å": 2.42, "bonded": "Al to 1 Al and 2 Co; Co to 2 Al and 1 Co; Cl to 1 Co (×2)"}, "after": {"eV_against_the_top_on_the_structures_mesh": -0.02, "parting_Co16–Cl17_Å": 3.57, "forming_Al1–Cl17_Å": 2.37, "bonded": "Al to 1 Al and 1 Co; Co to 2 Al and 2 Co; Cl to 1 Co (×2)"}}, "at_the_top": {"bonds_to_the_slab_Å": {"Al1–Co(s)": [2.51, 2.91], "Al1–Al(s)": [2.79], "Co16–Co(s)": [2.29], "Co16–Al(s)": [2.32, 2.35], "Cl17–Co(s)": [2.34], "Cl18–Co(s)": [2.38]}, "own_bonds_Å": {"Al1–C2": 1.99, "C2–C5": 1.53, "Al1–C9": 2.03, "C9–C12": 1.53, "Al1–Cl17": 2.42, "Co16–Cl18": 2.21}, "bader_charge_e": -0.84, "bader_charges_e": {"Al1": 2.05, "C2": -0.63, "C5": 0.03, "C9": -0.65, "C12": 0.02, "Co16": -0.29, "Cl17": -0.69, "Cl18": -0.52}, "work_function_eV": {"clean": 5.0, "with_it": 4.98}, "d_band_centre_of_the_bonded_atoms_when_clean_eV": -0.72, "moment_of_the_cell_μB": 3.0, "largest_move_of_a_slab_atom_Å": 0.22, "wavenumbers_cm-1": "27 42 48 61 70 78 89 91 109 127 133 140 145 153 182 188 195 216 219 269 295 302 495 554 588 602 872 897 925 930 978 986 1138 1144 1195 1210 1354 1359 1374 1390 1428 1441 1445 1451 2879 2884 2912 2916 2923 2939 2962 2965 2973 2994", "structure_Å": "Al1 0.00 0.00 2.15; C2 0.65 -1.39 3.42; H3 1.66 -1.69 3.11; H4 0.02 -2.29 3.30; C5 0.67 -0.91 4.88; H6 -0.34 -0.65 5.24; H7 1.06 -1.69 5.55; H8 1.30 -0.02 5.01; C9 -1.37 1.24 2.97; H10 -0.80 1.53 3.88; H11 -1.58 2.20 2.46; C12 -2.68 0.56 3.37; H13 -3.27 1.17 4.07; H14 -3.33 0.39 2.49; H15 -2.51 -0.42 3.84; Co16 1.68 4.50 1.54; Cl17 1.80 1.62 2.25; Cl18 -0.11 5.55 2.31; Al(s) -1.18 1.32 -0.02; Co(s) 1.36 1.35 -0.04; Co(s) -0.28 -0.97 -0.15; Al(s) 2.22 6.10 -0.09; Al(s) 0.43 3.60 -0.19; Co(s) 2.98 3.72 -0.17; Co(s) -0.28 5.94 -0.02"}}, "doubts": ["Some of these results are doubtful; see the notes after them."], "notes_on_the_results": {"doubts": ["CoCl2* has a moment, but r²SCAN+rVV10 would make the whole slab a magnet. So that method ran without spin, and its energy includes rev-vdW-DF2's change with spin, of -0.02 eV.", "CoCl* has a moment, but r²SCAN+rVV10 would make the whole slab a magnet. So that method ran without spin, and its energy includes rev-vdW-DF2's change with spin, of -0.49 eV.", "CoCl* had the program's warning on its electronic state: lower energy magnetic state.", "On a rigid slab the saddle has no imaginary mode, so its lowest one is left out of the rates.", "The top has a moment, but r²SCAN+rVV10 would make the whole slab a magnet. So that method ran without spin, and its energy includes rev-vdW-DF2's change with spin, of -0.42 eV."]}, "run_times": ["a search for a fragment's poses with the learned potential PET-MAD (79 atoms): 964 s on 16 vCPUs (AMD EPYC).", "a search for a step's saddles with the learned potential PET-MAD (82 atoms): 2,925 s on 16 vCPUs (Intel Xeon).", "rev-vdW-DF2 search for a saddle and its ends in our DFT code, with the learned potential PET-MAD choosing the steps, 2 runs (82 atoms): 586 to 22,176 s each on 16 vCPUs (AMD EPYC, Intel Xeon).", "rev-vdW-DF2 relaxation of a slab in our DFT code (64 atoms): 17 s on 16 vCPUs (AMD EPYC).", "rev-vdW-DF2 single point on a slab in our DFT code, with a search for lower electronic states, 4 runs (64 to 82 atoms): 11 to 397 s each on 16 vCPUs (AMD EPYC, Intel Xeon).", "r²SCAN+rVV10 single point on a slab in our DFT code, with a search for lower electronic states, 2 runs (64 to 82 atoms): 66 to 113 s each on 16 vCPUs (AMD EPYC).", "optB88-vdW single point on a slab in our DFT code, with a search for lower electronic states, 2 runs (64 to 82 atoms): 23 to 466 s each on 16 vCPUs (AMD EPYC).", "RPBE single point on a slab in our DFT code, with a search for lower electronic states, 2 runs (64 to 82 atoms): 18 to 434 s each on 16 vCPUs (AMD EPYC).", "searches for saddles and their ends with a learned potential, and not DFT (82 atoms): 32 s on one shared H100.", "rev-vdW-DF2 force constants of an adsorbate by finite differences in our DFT code, 3 runs (82 atoms): 629 to 1,702 s each on 16 vCPUs (AMD EPYC, Intel Xeon)."]}